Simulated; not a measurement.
{"material": "amorphous Al₅₅B₄₅ oxynitride with 10% N", "family": "silicate glasses and oxynitrides", "design": {"base": "Al", "second": "B", "second_percent": 45, "third": null, "third_percent": 0, "fourth": null, "fourth_percent": 0, "nitrogen": 10}, "nominal_atomic_percent": {"Al": 22.65, "B": 18.53, "N": 5.88, "O": 52.94}, "method": "One cell of this glass, which learned potentials quenched from the melt and DFT then relaxed. One cell's values scatter about the glass's. Springs kept the hot anions from pairing. So fast a quench leaves more disorder than a real glass has, and the composition may really crystallise or unmix. VASP then calculated the cells in r²SCAN+rVV10 at one k-point, without spin. A cell counts as relaxed if no force is over 0.15 eV/Å. A learned potential proposes how the ions follow a strain or a field, and directions in which it slides are pinned. That can leave one cell's modulus a fifth too high. The moduli are Voigt's averages, an upper bound. Neighbours are counted within 1.32 times the cation's usual distance to its three nearest anions, and their means are over the cations. The mean bond length averages each kind of bond's median. The formation energy is from the elements' crystals and molecules, whose runs had their own cutoff and k-meshes, with no correction. The electrons' responses are plain r²SCAN's. The spectrum is of independent electrons on a finer mesh, with the empty bands raised by HSE06's shift. Tauc's line is fitted where α is 30,000 to 200,000 per cm, and no gap is given where it ends well below the cells' lowest transitions. The index is at 633 nm, from ε∞ in a finite field, with that spectrum's dispersion.", "check_against_measurements": {"summary": "Against measurements on dense films and bulk glasses of oxides and oxynitrides, this method's mean error, and its root-mean-square error in a change, were: density 1% low and 5% (45 cases); Young's modulus 18% low and 21% (29 cases); index 1% high and 3% (34 cases); dielectric constant κ 3% low and 37% (76 cases); Tauc gap 13% low and 23% (31 cases, and 1 with no value). Over amorphous materials of all sorts, they were 1% high and 2% for 50 bond lengths, and 1% high and 13% for 53 coordination numbers. No formation energy or thermal conductivity was compared.", "properties": {"density": {"bar": "met", "least_change_taken_as_resolved": "12%"}, "Young's modulus": {"bar": "missed, with an error in a change of 21% (23% among films), against a bar of 11% and 64% for predicting no change", "least_change_taken_as_resolved": "26%"}, "refractive index": {"bar": "missed, with an error in a change of 4.1% among films, against a bar of 3.5% and 19% for predicting no change", "least_change_taken_as_resolved": "7%"}, "dielectric constant κ": {"bar": "missed, with an error in a change of 37% (45% among films), against a bar of 15% and 90% for predicting no change", "least_change_taken_as_resolved": "57%"}, "Tauc gap": {"bar": "missed, with an error in a change of 23%, against a bar of 9% and 39% for predicting no change", "least_change_taken_as_resolved": "26%"}, "mean bond length": {"bar": "missed, with an error in a change of 2.7% among films, against a bar of 2% and 22% for predicting no change", "least_change_taken_as_resolved": "4%"}, "mean coordination number": {"bar": "missed, with an error in a change of 13% (15% among films), against a bar of 10% and 69% for predicting no change", "least_change_taken_as_resolved": "17%"}}}, "atoms_in_the_cell": {"Al": 23, "B": 19, "N": 6, "O": 54}, "density_g_per_cm3": 2.498, "youngs_modulus_gpa": 84.98, "mean_coordination": 3.738, "mean_bond_length_angstrom": 1.665, "formation_energy_ev_per_atom": -2.669, "static_dielectric_constant": 5.819, "refractive_index": 1.608, "tauc_gap_ev": 6.141, "bulk_modulus_gpa": 61.985, "shear_modulus_gpa": 33.417, "electronic_dielectric_constant": 2.547, "hse06_gap_between_levels_at_gamma_ev": 5.183, "failures": [], "structure_from_the_learned_potential": {"cubic_cell_side_angstrom": 10.577, "positions_angstrom": {"Al": [[3.314, 7.67, 9.464], [6.43, 3.828, 9.619], [1.419, 3.905, 6.555], [1.144, 6.124, 8.72], [9.624, 4.282, 8.947], [1.537, 9.603, 8.401], [10.186, 6.874, 0.527], [9.249, 8.457, 8.617], [10.458, 9.935, 0.539], [8.717, 6.276, 3.17], [8.281, 1.048, 2.244], [0.874, 3.079, 1.368], [4.723, 9.135, 7.789], [2.414, 5.879, 2.056], [4.338, 7.783, 2.137], [3.273, 9.537, 4.637], [6.263, 8.117, 10.27], [0.289, 9.645, 5.922], [9.041, 4.155, 5.603], [6.644, 8.82, 2.899], [1.42, 7.294, 4.248], [3.897, 3.384, 8.13], [5.533, 5.533, 6.968]], "B": [[7.259, 10.117, 8.486], [1.104, 1.133, 6.489], [2.598, 4.533, 10.224], [3.911, 1.668, 4.184], [9.18, 8.236, 4.328], [7.942, 5.737, 0.293], [5.722, 1.267, 8.137], [8.72, 3.386, 0.612], [9.499, 1.514, 4.923], [5.423, 0.107, 3.129], [1.926, 8.353, 1.231], [3.334, 7.246, 6.28], [4.883, 4.907, 1.17], [8.242, 6.146, 7.288], [0.738, 4.347, 3.867], [4.039, 9.773, 0.253], [8.202, 1.75, 8.599], [4.135, 3.818, 5.463], [2.045, 0.651, 0.254]], "N": [[3.296, 8.46, 0.643], [8.792, 6.152, 1.409], [4.826, 9.366, 3.421], [6.023, 10.471, 7.897], [8.056, 4.362, 10.259], [4.24, 5.859, 1.799]], "O": [[2.036, 4.423, 0.936], [4.55, 1.822, 7.884], [5.41, 3.96, 0.506], [1.355, 2.283, 7.028], [9.183, 7.019, 7.679], [4.95, 1.361, 3.321], [3.182, 0.709, 4.756], [4.092, 6.479, 7.056], [10.437, 9.334, 7.68], [10.37, 5.79, 9.762], [1.469, 1.527, 1.075], [1.678, 7.754, 8.64], [0.697, 4.669, 7.901], [1.122, 9.333, 1.637], [3.868, 8.596, 6.13], [1.517, 9.032, 4.736], [3.203, 3.977, 6.566], [2.175, 6.768, 5.77], [3.291, 9.463, 8.691], [1.392, 5.497, 3.478], [9.202, 2.584, 8.586], [2.871, 3.436, 9.523], [5.359, 9.713, 0.048], [8.434, 5.099, 4.336], [2.725, 5.802, 9.654], [3.703, 3.018, 4.445], [8.045, 2.609, 1.463], [6.088, 7.859, 1.579], [1.155, 10.556, 9.92], [1.315, 7.04, 1.127], [7.95, 7.929, 3.683], [6.781, 2.157, 8.748], [0.339, 4.312, 5.219], [9.141, 1.067, 3.737], [6.782, 0.016, 2.699], [0.079, 0.853, 5.54], [9.042, 0.037, 1.11], [6.984, 6.45, 6.944], [9.95, 8.426, 10.262], [5.042, 7.747, 8.975], [10.074, 3.386, 0.359], [8.334, 0.395, 8.544], [5.344, 4.424, 8.371], [10.144, 7.309, 3.887], [9.326, 9.141, 5.244], [8.899, 2.459, 5.656], [7.529, 8.876, 9.027], [5.296, 4.438, 5.589], [7.107, 6.532, 10.179], [0.53, 3.331, 3.051], [2.804, 7.472, 3.096], [1.707, 10.541, 6.859], [8.682, 4.79, 7.261], [3.369, 0.392, 0.346]]}}, "structure_relaxed_by_dft": {"cubic_cell_side_angstrom": 10.566, "positions_angstrom": {"Al": [[3.314, 7.656, 9.467], [6.422, 3.801, 9.605], [1.418, 3.916, 6.551], [1.132, 6.132, 8.71], [9.622, 4.278, 8.954], [1.551, 9.601, 8.394], [10.184, 6.871, 0.543], [9.253, 8.454, 8.618], [10.454, 9.931, 0.544], [8.693, 6.263, 3.171], [8.266, 1.045, 2.244], [0.866, 3.08, 1.362], [4.713, 9.114, 7.77], [2.419, 5.864, 2.067], [4.339, 7.766, 2.143], [3.264, 9.531, 4.631], [6.269, 8.115, 10.254], [0.292, 9.632, 5.923], [9.021, 4.146, 5.609], [6.632, 8.814, 2.895], [1.409, 7.28, 4.251], [3.886, 3.374, 8.11], [5.532, 5.529, 6.961]], "B": [[7.256, 10.1, 8.439], [1.111, 1.138, 6.488], [2.591, 4.528, 10.213], [3.89, 1.678, 4.156], [9.166, 8.224, 4.338], [7.941, 5.73, 0.291], [5.716, 1.252, 8.106], [8.717, 3.385, 0.599], [9.478, 1.5, 4.928], [5.413, 0.11, 3.122], [1.931, 8.352, 1.247], [3.312, 7.232, 6.282], [4.895, 4.887, 1.19], [8.238, 6.149, 7.281], [0.725, 4.339, 3.867], [4.046, 9.767, 0.253], [8.204, 1.747, 8.561], [4.127, 3.827, 5.437], [2.052, 0.664, 0.261]], "N": [[3.299, 8.456, 0.655], [8.792, 6.13, 1.413], [4.819, 9.36, 3.419], [6.018, 10.447, 7.849], [8.043, 4.357, 10.24], [4.247, 5.844, 1.815]], "O": [[2.039, 4.416, 0.943], [4.546, 1.819, 7.856], [5.406, 3.942, 0.504], [1.355, 2.293, 7.024], [9.179, 7.025, 7.67], [4.942, 1.37, 3.306], [3.156, 0.715, 4.722], [4.085, 6.463, 7.044], [10.442, 9.326, 7.679], [10.357, 5.794, 9.762], [1.47, 1.532, 1.086], [1.684, 7.755, 8.632], [0.696, 4.672, 7.898], [1.122, 9.331, 1.65], [3.848, 8.588, 6.125], [1.509, 9.018, 4.732], [3.2, 3.974, 6.547], [2.14, 6.756, 5.788], [3.301, 9.458, 8.699], [1.401, 5.485, 3.49], [9.201, 2.586, 8.569], [2.863, 3.436, 9.502], [5.37, 9.705, 0.04], [8.41, 5.095, 4.347], [2.716, 5.802, 9.645], [3.68, 3.034, 4.415], [8.06, 2.606, 1.467], [6.079, 7.848, 1.575], [1.159, 10.546, 9.917], [1.317, 7.031, 1.15], [7.938, 7.924, 3.678], [6.777, 2.14, 8.737], [0.325, 4.296, 5.22], [9.113, 1.048, 3.742], [6.776, 0.016, 2.69], [0.08, 0.851, 5.539], [9.031, 0.031, 1.111], [6.979, 6.449, 6.92], [9.948, 8.42, 10.262], [5.039, 7.732, 8.969], [10.075, 3.386, 0.328], [8.335, 0.391, 8.462], [5.342, 4.411, 8.355], [10.13, 7.292, 3.888], [9.312, 9.119, 5.266], [8.875, 2.45, 5.662], [7.533, 8.878, 9.02], [5.291, 4.45, 5.564], [7.123, 6.546, 10.167], [0.495, 3.338, 3.038], [2.809, 7.465, 3.108], [1.72, 10.534, 6.854], [8.674, 4.787, 7.263], [3.377, 0.399, 0.352]]}}, "run_times": ["melt and quench on the learned potential PET-MAD-S 1.6 (with VASP's single points, to correct its pressure), 6 runs (102 atoms): 5,255 to 8,296 s each on 4 vCPUs (AMD EPYC).", "r²SCAN+rVV10 relaxation in VASP, 6 runs (102 atoms): 294 to 327 s each on 16 vCPUs (AMD EPYC).", "r²SCAN response to a field in VASP, 4 runs (102 atoms): 407 to 855 s each on 16 vCPUs (AMD EPYC, Intel Xeon).", "r²SCAN+rVV10 force constants in VASP, 4 runs (102 atoms): 487 to 730 s each on 16 vCPUs (AMD EPYC).", "r²SCAN+rVV10 elastic constants in VASP, 6 runs (102 atoms): 530 to 1,111 s each on 16 vCPUs (AMD EPYC, Intel Xeon).", "HSE06 levels in VASP, 4 runs (102 atoms): 68 to 129 s each on 16 vCPUs (AMD EPYC, Intel Xeon).", "r²SCAN optical spectrum in VASP, 4 runs (102 atoms): 299 to 766 s each on 16 vCPUs (AMD EPYC, Intel Xeon)."]}